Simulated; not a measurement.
{"formula": "SrPtIn", "space_group": "Pnma", "property": "dilute substitutional solute", "of": {"solute": "Mn"}, "method": {"name": "r²SCAN supercell, relaxed in a fixed cell and corrected for its strain", "program": "dft", "known_error": "In pure non-magnetic metals, plain r²SCAN missed 22 measured heats of solution by 0.13 eV on average and up to 0.5, 32 changes of volume by 0.6 Å³ and up to 3.8, with transition metals' the worst, and 18 bindings with a vacancy by 0.07 eV and up to 0.2, and all three heats at saturation were 0.3 to 0.7 eV too high; no compound was checked."}, "notes": ["One atom of Mn took the place of one of In or Sr or Pt in a supercell of 48 atoms that repeats every 11.4 Å, and the atoms were relaxed in the fixed cell. Each of three unlike sites was calculated.", "The values leave out spin–orbit coupling."], "structure": {"cell": {"a": 7.623, "b": 4.53, "c": 8.514}, "sites": [["Sr", "4c", 0.0304, 0.25, 0.1786], ["Pt", "4c", 0.2784, 0.25, 0.8795], ["In", "4c", 0.1463, 0.25, 0.5654]], "relaxed_in": "r²SCAN", "starting_structure": "a calculated one from the Materials Project"}, "values": {"replaces": "In", "heat_of_solution_from_its_element_eV": 0.18, "chemical_potential_of_the_replaced_atom_for_that_heat_from_its_element_eV": -0.7, "heat_of_solution_at_saturation_eV": 0.33, "change_of_volume_Å3_per_solute_atom": -4.4, "solute_moment_μB": 4.3}, "ground_state": {"method": "r²SCAN", "program": "dft", "energy_above_hull_meV_per_atom": 0, "magnetic_order": "none"}, "notes_on_the_results": {"notes": ["Its heat of solution on In is 0.18 eV, counted from antiferromagnetic δ-Mn (space group Im-3m, lower in r²SCAN than its usual form). That is for the growth of the host that favours the solute most, with a chemical potential, counted from the element at 0 K, of −0.70 eV for In, in equilibrium with solid Sr₂Pt₂In from the Materials Project. The heat would be 0.65 eV on Sr and 0.98 eV on Pt, in the growth that favours each. So those differences needn't be site preferences. The Mn prefers the site of In to that of Pt by 0.80 eV where the host is grown poorest in In or Pt, and the site of In to that of Sr by 0.39 eV where it is poorest in Sr. At saturation the heat on In is 0.33 eV, with chemical potentials, counted from the elements at 0 K, of −0.15 eV for Mn and −0.70 eV for In, in equilibrium with solid Sr₂Pt₂In from the Materials Project, solid Mn₃Pt (structure by analogy) and solid SrIn₂ from the Materials Project. That heat depends on how stable solid Mn₃Pt really is, for which only a predicted structure was used. The higher the heat at saturation, the less dissolves.", "With the Mn on In, relaxing moves the nearest atoms: 4 Pt by 0.07 Å inwards on average; 2 In by 0.02 Å inwards. The Mn ends 0.11 Å off the site, and as nearest neighbours has 4 Pt at 2.71 to 2.82 Å and 2 In at 3.28 Å. By the cell's stress and the host's bulk modulus, each atom of Mn would shrink the crystal by 4.4 Å³, or 18% of a mean atom's volume. The Mn has a moment of 4.28 μB. A real solute's may fluctuate or be screened, which this calculation can't show, and its size and heat depend on it. The cell has a net moment of 4.52 μB, along the solute's.", "On Sr the Mn would change the volume by −12.3 Å³, ends 0.52 Å off the site, has a moment of 4.41 μB, and has 3 Pt at 2.79 Å and 3 In at 3.16 to 3.20 Å. On Pt it would change the volume by +7.5 Å³, has a moment of 4.16 μB, and has 4 In at 2.82 to 2.91 Å and 5 Sr at 3.26 to 3.42 Å.", "No site between the atoms was calculated. Each cell was relaxed again after the Mn had been pushed 0.3 Å off its place, so that no symmetry could hold it. That gained no more than 0.02 eV. A lower form may still have been missed. Zero-point motion and the entropy of vibrations are left out."]}, "run_times": {"this_property": ["Choice of a supercell: 3 s on 16 vCPUs (Intel Xeon).", "r²SCAN single point, 9 runs: from 13 s (12 atoms, 500 k-points) to 7.0 min (48 atoms, 5×5×5 k-mesh, spin-polarised) on 16 vCPUs (AMD EPYC), summing to 22 min.", "r²SCAN relaxation in a fixed cell, 12 runs (48 atoms, 16 k-points): from 38 s (4 steps) to 2.3 min (spin-polarised, 5 steps) on 16 vCPUs (AMD EPYC), summing to 19 min.", "Together these used 11 vCPU-hours.", "Its runs, timed or not, include those on the perfect crystal, but not any shared ones behind its elements' energies and its competing phases."]}}